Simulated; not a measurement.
{"step": "Al(N(CH3)2)3* → Al(N(CH3)2)2* + N(CH3)2*", "face": "RuAl(110)", "about": "Part of a network of reactions for the thermal atomic layer deposition of RuAl on itself. The slab was cut from the crystal at rev-vdW-DF2's lattice (a = 2.993 Å), and is 6.3 Å thick, with its lowest 50% of atoms held and Al and Ru outermost. In rev-vdW-DF2 its surface energy is 42% above that of the lowest face that was tried, (100), at chemical potentials midway between those of the film's equilibria with its two neighbouring solids. In rev-vdW-DF2's tests of this slab with Cl, CO and an adatom, a finer k-mesh than the energies' moved an energy of adsorption by up to 0.007 eV (0.4%), a wider cell (where the site was the same) by 0.01 eV (0.6%), and more held layers by 0.05 eV (2.7%), where the percentages are of those energies' mean size. The clean slab has no moment in rev-vdW-DF2, but r²SCAN+rVV10 has a magnetic state that is 1 meV an atom lower, which isn't used.", "method": "Plane-wave PAW DFT in our DFT code. rev-vdW-DF2 made the structures and vibrations, from starts that learned potentials proposed, and r²SCAN+rVV10, optB88-vdW and RPBE are single points on those structures. optB88-vdW is close kin to rev-vdW-DF2, so their agreement shows little, and RPBE has no dispersion, so it binds large fragments too weakly. A star marks what is adsorbed. Each fragment is alone in its cell on a clean face, where a film that grows is crowded and rough. Energies are electronic, with no zero-point energy unless they say so. The slab is Al56Ru56, with its lowest 56 atoms held, in a cell of 1.77 nm² by 25 Å, with a dipole correction. Its k-mesh is 2×2 shifted for structures and 3×3 shifted for energies, which are extrapolated from a Gaussian smearing of 0.2 eV. Each energy had a search for lower electronic states. rev-vdW-DF2's also tested for a magnet, and the other methods have spin only where it found one. Wavenumbers are with the slab held still, so by the reduced mass the stretch of a bond to one of its atoms is too low, by up to about half where that atom is much the lighter. Reactants and products are each at their lowest found, and apart, from runs that aren't among those timed here. For a metal complex that any cycle doses, a whole silane, H2, O2, O3 and N2O, that is only among the forms in which it lands from the gas. Free molecules and solids were relaxed in rev-vdW-DF2 too, in cells and meshes of their own, and each method has one cutoff for them and the slab. Atoms count as bonded within 1.22 times the sum of their covalent radii plus 0.1 Å, and hollows of different stacking aren't told apart.", "search": "The learned potential PET-MAD began 18 scans and 40 guesses with the bonds half made, and refined the lowest, which it also tried at 24 other places. Another learned potential climbed from 32 copies of the lowest tops. DFT tried 4 of the lowest paths, and a lower one may exist. Moves between sites and conformers are taken to be faster than the step. One calculator jumped between all these structures, which is the likely cause of any warning on its trajectory's energy.", "known_errors": ["Against 15 barriers of small molecules on Ru, Rh, Ir and NiAl, derived from measurements (three are those of functionals that match molecular beams, one of them RPBE), the mean absolute error was 0.41 eV (46% of the mean size) in rev-vdW-DF2, 0.50 (55%) in r²SCAN+rVV10, 0.35 (39%) in optB88-vdW and 0.16 (18%) in RPBE. On average rev-vdW-DF2 put the 7 from the gas 0.56 eV (77%) too low, the 5 splittings on the surface 0.29 eV (31%) too low and the 3 recombinations 0.28 eV (22%) too high. In rev-vdW-DF2, 29 differences between them of over 0.2 eV (0.87 on average) were 58% off, and 86% had the right sign. So rev-vdW-DF2 missed our pass mark (0.2 eV and 25%, with differences under 50% off and 85% right in sign). RPBE met it. Trends between faces are barely tested. No measured case had a halogen, a precursor or a large ligand, or was on Mo or a silicide.", "In all 26 whole reactions that were checked against tabulated enthalpies (of metal halides, carbonyls and RuO₄), all four methods put the way from the gaseous precursor to the film too far uphill, by a mean 1.6 to 1.9 eV a molecule (47% to 57% of the mean size). Their spread doesn't show this error, and how it's shared among the steps is unknown.", "A random 162 steps were searched again on PET-MAD alone, about three times as hard and from another seed. In rev-vdW-DF2 its top was over 0.1 eV lower (about 14% of a typical barrier) in 24, and that much higher in 11. Only 10 of the lower ones were converged saddles that lead to the products, and those were at most 0.5 eV lower.", "As a test of the program alone, VASP made r²SCAN+rVV10 single points on the same structures for 1099 steps of smaller fragments without spin. Its barriers differed from our DFT code's by a mean 0.004 eV (0.6% of their mean size), and by at most 0.03."], "outcome": "The top is a saddle that was converged on DFT's forces, with a negative curvature along its mode. DFT relaxations from its two sides gave the structures before and after it. Those could stop at 0.05 eV/Å, so either may be a shelf and no true minimum.", "top_above_the_reactants_eV": {"rev-vdW-DF2": 0.59, "r²SCAN+rVV10": 0.61, "optB88-vdW": 0.57, "RPBE": 0.41, "range": "0.20 eV, 37% of their mean size (0.04 eV without RPBE)"}, "top_above_the_free_molecule_eV": {"rev-vdW-DF2": -2.37, "r²SCAN+rVV10": -2.7, "optB88-vdW": -2.36, "RPBE": -0.23, "range": "2.47 eV, 129% of their mean size (0.34 eV without RPBE)", "signs": "agree"}, "reaction_energy_eV": {"rev-vdW-DF2": 0.28, "r²SCAN+rVV10": 0.33, "optB88-vdW": 0.34, "RPBE": 0.27, "range": "0.07 eV, 23% of their mean size (0.06 eV without RPBE)", "signs": "agree"}, "rates": {"about": "By transition-state theory, at kT/h over the highest in free energy of the top and the two sides, with no tunnelling, diffusion or count of equivalent paths. Where two fragments meet, a constant is per site, and is to be multiplied by both coverages. The adsorbate's atoms vibrate harmonically on a rigid slab, with imaginary modes and those under 50 cm⁻¹ raised to that, which understates the entropy of what is loosely bound.", "°C": [200, 300, 400], "forward": {"rev-vdW-DF2_zero_point_change_to_the_top_eV": 0.0, "rev-vdW-DF2_prefactor_over_the_top_at_300_°C_per_s": "2.3e+13", "log10_rate_constant_per_s": {"rev-vdW-DF2": [7.0, 8.1, 9.0], "r²SCAN+rVV10": [6.7, 7.9, 8.8], "optB88-vdW": [7.2, 8.3, 9.1], "RPBE": [8.9, 9.7, 10.3], "range": [2.2, 1.8, 1.5], "range_without_RPBE": [0.5, 0.4, 0.3]}}, "backward": {"rev-vdW-DF2_zero_point_change_to_the_top_eV": 0.08, "rev-vdW-DF2_prefactor_over_the_top_at_300_°C_per_s": "1.4e+13", "log10_rate_constant_per_s": {"rev-vdW-DF2": [8.9, 9.7, 10.2], "r²SCAN+rVV10": [9.3, 10.0, 10.5], "optB88-vdW": [9.8, 10.4, 10.8], "RPBE": [10.8, 11.2, 11.5], "range": [1.9, 1.5, 1.3], "range_without_RPBE": [0.9, 0.7, 0.6]}}, "from_the_gas": {"about": "Of an ideal gas that is trapped at every collision, and then either leaves or takes this step, on 15 sites a nm².", "collisions_per_site_and_s_at_10_Pa": [6400.0, 5800.0, 5400.0], "log10_chance_per_collision": {"rev-vdW-DF2": [0.0, 0.0, 0.0], "r²SCAN+rVV10": [0.0, 0.0, 0.0], "optB88-vdW": [0.0, 0.0, 0.0], "RPBE": [-4.7, -5.0, -5.2], "range": [4.7, 5.0, 5.2], "range_without_RPBE": [0.0, 0.0, 0.0]}}}, "in_rev-vdW-DF2": {"apart": {"Al(N(CH3)2)3*": "Al to 1 Al and 2 Ru; N to 1 Ru (×2); H to 1 Ru", "Al(N(CH3)2)2*": "Al to 1 Al and 2 Ru; N to 1 Ru", "N(CH3)2*": "H to 1 Ru; N to 1 Al and 1 Ru"}, "along_the_path": {"before": {"eV_against_the_top_on_the_structures_mesh": -0.13, "parting_Al1–N24_Å": 1.97, "bonded": "Al to 1 Al and 2 Ru; N to 1 Ru; N to 1 Al"}, "top": {"eV_against_the_top_on_the_structures_mesh": 0.0, "parting_Al1–N24_Å": 2.25, "bonded": "Al to 1 Al and 2 Ru; N to 1 Ru; N to 1 Al"}, "after": {"eV_against_the_top_on_the_structures_mesh": -0.27, "parting_Al1–N24_Å": 3.39, "bonded": "Al to 2 Al and 2 Ru; N to 1 Ru; H to 1 Ru; N to 1 Al and 1 Ru"}}, "at_the_top": {"bonds_to_the_slab_Å": {"Al1–Ru(s)": [2.57, 2.75], "Al1–Al(s)": [2.66], "N15–Ru(s)": [2.23], "N24–Al(s)": [2.16]}, "own_bonds_Å": {"Al1–N6": 1.82, "C2–N6": 1.45, "N6–C7": 1.45, "Al1–N15": 1.94, "C11–N15": 1.48, "N15–C16": 1.47, "Al1–N24": 2.25, "C20–N24": 1.48, "N24–C25": 1.49}, "bader_charge_e": 0.02, "bader_charges_e": {"Al1": 2.19, "C2": 0.36, "N6": -1.37, "C7": 0.34, "C11": 0.3, "N15": -1.25, "C16": 0.32, "C20": 0.29, "N24": -1.32, "C25": 0.28}, "work_function_eV": {"clean": 4.91, "with_it": 4.31}, "d_band_centre_of_the_bonded_atoms_when_clean_eV": -0.83, "largest_move_of_a_slab_atom_Å": 0.21, "wavenumbers_cm-1": "71i 56 63 76 91 95 117 136 172 181 188 203 211 227 231 245 252 273 301 307 326 335 357 372 388 409 459 461 520 610 848 903 968 990 1006 1049 1055 1064 1066 1075 1101 1104 1115 1116 1157 1160 1194 1242 1342 1380 1386 1387 1400 1402 1405 1406 1411 1413 1418 1421 1425 1430 1444 1446 1450 1464 2620 2825 2832 2852 2855 2866 2875 2881 2885 2894 2926 2929 2936 2971 2986 2989 2992 3031", "structure_Å": "Al1 0.00 0.00 2.14; C2 0.52 -0.11 4.97; H3 -0.52 -0.47 4.94; H4 1.13 -0.88 5.48; H5 0.54 0.79 5.61; N6 1.01 0.18 3.64; C7 2.35 0.74 3.68; H8 2.39 1.65 4.31; H9 2.69 1.00 2.67; H10 3.08 0.02 4.10; C11 -0.47 -2.66 3.02; H12 -0.95 -3.61 2.75; H13 -0.48 -2.57 4.12; H14 0.58 -2.70 2.69; N15 -1.18 -1.52 2.40; C16 -2.52 -1.48 3.00; H17 -2.46 -1.41 4.11; H18 -3.08 -2.41 2.76; H19 -3.11 -0.64 2.63; C20 -2.51 1.95 2.59; H21 -3.25 1.42 1.94; H22 -2.54 1.43 3.56; H23 -2.85 2.99 2.75; N24 -1.15 1.93 2.00; C25 -0.31 2.80 2.86; H26 -0.65 3.85 2.80; H27 -0.36 2.47 3.91; H28 0.75 2.76 2.54; Al(s) -1.13 1.11 0.00; Ru(s) 1.35 0.26 -0.03; Ru(s) -1.19 -1.51 0.18"}}, "notes": ["Whatever has over nine atoms other than H is in a wider cell than the rest. Each energy is taken against its own cell's clean slab."], "run_times": ["a search for a fragment's poses with the learned potential PET-MAD (140 atoms): 1,698 s on 16 vCPUs (Intel Xeon).", "a search for a step's saddles with the learned potential PET-MAD (140 atoms): 1,230 s on 16 vCPUs (AMD EPYC).", "rev-vdW-DF2 search for a saddle and its ends in our DFT code, with the learned potential PET-MAD choosing the steps, 2 runs (140 atoms): 624 to 2,412 s each on 16 vCPUs (AMD EPYC, Intel Xeon).", "rev-vdW-DF2 relaxation of a slab in our DFT code (112 atoms): 59 s on 16 vCPUs (Intel Xeon).", "rev-vdW-DF2 single point on a slab in our DFT code, with a search for lower electronic states, 3 runs (112 to 140 atoms): 43 to 1,091 s each on 16 vCPUs (AMD EPYC, Intel Xeon).", "r²SCAN+rVV10 single point on a slab in our DFT code, with a search for lower electronic states, 2 runs (112 to 140 atoms): 177 to 768 s each on 16 vCPUs (AMD EPYC, Intel Xeon).", "optB88-vdW single point on a slab in our DFT code, with a search for lower electronic states, 2 runs (112 to 140 atoms): 95 to 302 s each on 16 vCPUs (AMD EPYC, Intel Xeon).", "RPBE single point on a slab in our DFT code, with a search for lower electronic states, 2 runs (112 to 140 atoms): 69 to 129 s each on 16 vCPUs (AMD EPYC, Intel Xeon).", "searches for saddles and their ends with a learned potential, and not DFT (140 atoms): 27 s on one shared H100.", "rev-vdW-DF2 force constants of an adsorbate by finite differences in our DFT code, 5 runs (140 atoms): 1,298 to 2,620 s each on 16 vCPUs (AMD EPYC, Intel Xeon)."]}